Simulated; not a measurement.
{"formula": "Cs3BaPb2F9", "space_group": "P-3m1", "property": "refractive index and optical absorption", "method": {"name": "r²SCAN with spin–orbit coupling, by independent particles, with the shift that would give HSE06's gap without the coupling, and without excitons, local fields or phonons", "program": "dft", "known_error": "In our tests it missed 15 measured gaps of compounds of Tl, Pb or Bi by 0.4 eV on average, mostly too low, and eight refractive indices were 4% too high."}, "notes": ["Each transition is smeared by 0.1 eV, which limits how well an onset is placed.", "In our tests on five halides of Tl or Pb, HSE06's gap with the coupling was 0.4 to 1.0 eV narrower than the measured one.", "The remaining notes are on the crystal's structure and ground state.", "Without spin–orbit coupling, the gap in r²SCAN of a halide of Tl or Pb is typically about 10% too narrow.", "With spin–orbit coupling a gap in r²SCAN is usually too narrow, so it needn't be nearer the real one than the gap without."], "values": {"refractive_index_at_long_wavelengths": 1.62, "electronic_permittivity": 2.61, "refractive_index_at_589_nm": 1.64, "birefringence_at_long_wavelengths": 0.002, "birefringence_at_589_nm": 0.002, "abbe_number": 31, "onset_of_direct_absorption_at_1_per_μm_eV": 4.28, "onset_above_band_gap_eV": 0.01, "onset_of_direct_absorption_at_10_per_μm_eV": 5.14, "direct_absorption_at_589_nm_per_μm": 0, "efficiency_of_an_ideal_solar_cell_0.5_μm_thick_by_direct_absorption_percent": 0.0}, "structure": {"cell": {"a": 6.879, "c": 8.705}, "sites": [["Cs", "1a", 0, 0, 0], ["Cs", "2d", "1/3", "2/3", 0.2908], ["Ba", "1b", 0, 0, 0.5], ["Pb", "2d", "1/3", "2/3", 0.8333], ["F", "3e", 0.5, 0, 0], ["F", "6i", 0.1659, 0.8341, 0.6828]], "relaxed_in": "r²SCAN", "starting_structure": "a calculated one from the Alexandria database"}, "ground_state": {"method": "r²SCAN", "program": "dft", "energy_above_hull_meV_per_atom": 40, "magnetic_order": "none"}, "notes_on_the_results": {"notes": ["Every transition is moved up by 0.72 eV, which without the coupling would make the least direct gap 5.07 eV, as in HSE06. The coupling narrows r²SCAN's least direct gap by 0.80 eV, to 3.55 eV, which the shift makes 4.27 eV. It narrows r²SCAN's band gap by 0.80 eV, and the same change turns the 5.07 eV in HSE06 into 4.27 eV.", "All polarisations reach 1 per μm together, at 4.28 eV.", "Up to 11 eV, the mean ε₂, smoothed by 0.1 eV, has peaks of 1.6 at 6.2 eV, 1.4 at 8.1 eV, 1.7 at 9.0 eV and 1.6 at 10.4 eV.", "Without the coupling, by the same functional and shift, absorption would reach 1 per μm at 5.11 eV, which is 0.04 eV above its band gap of 5.07 eV; the spread between polarisations would be 0.14 eV; the index at 589 nm would be 1.62; the Abbe number would be 37.0; a film's efficiency would be 0.0%."]}, "run_times": {"this_property": ["r²SCAN single point (15 atoms, 36 k-points): 9 s on 4 vCPUs (Intel Xeon).", "HSE06 single point with band energies (15 atoms, 18 k-points, bands at 3 k-points): 29 s on 16 vCPUs (Intel Xeon).", "r²SCAN+SOC single point with band energies (15 atoms, 36 k-points, with a search for the band edges over many further k-points): 18 s on 16 vCPUs (Intel Xeon).", "r²SCAN+SOC single point with independent-particle optics (15 atoms, 36 k-points, 2,304-point k-mesh for the optics, 270 bands): 8.8 min on 16 vCPUs (Intel Xeon).", "r²SCAN single point with independent-particle optics (15 atoms, 36 k-points, 2,304-point k-mesh for the optics, 135 bands): 85 s on 16 vCPUs (Intel Xeon).", "r²SCAN single point with independent-particle optics (15 atoms, 4×4×4 k-mesh, 135 bands, k·p interpolation between the k-points): 57 s on 4 vCPUs (Intel Xeon).", "Together these used 3.0 vCPU-hours."]}}